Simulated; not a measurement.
{"formula": "PtCu", "space_group": "P-6m2", "property": "relaxed structure and formation energy", "method": {"name": "r²SCAN", "program": "dft", "known_error": "On alloys and other crystals with few anions or none in our tests, it missed measured formation enthalpies by 0.05 eV per atom and volumes by 1.5% on average. Its competing phases and elements may have used any of our builds. Put on one zero, their energies agreed within 0.13 meV per atom in nine of ten, but about one magnetic run in fifty ended in another state."}, "notes": ["A learned potential took the relaxation's first steps, and DFT finished it. No distortion of lower symmetry was looked for, except any that an order of spins or orbitals brings, so the crystal may be unstable against one.", "The values with spin–orbit coupling rest on a further run, with no atom moved. All the others leave it out.", "The hull is built from a list of measured and predicted phases of these elements, in the same method. Most of those were relaxed by a learned potential and then loosely by DFT, which in a few left the potential's cell as it was.", "In our tests the cohesive energies of 22 transition metals missed by 0.4 eV per atom on average, and a compound carries its elements' errors in proportion.", "The states at the Fermi level are averaged over about 0.1 eV.", "The formation energy is relative to fcc Pt and fcc Cu."], "values": {"formation_energy_eV_per_atom": -0.161, "energy_above_hull_meV_per_atom": 23, "cohesive_energy_eV_per_atom": 4.95, "band_gap_eV": 0.0, "states_at_fermi_level_per_eV_per_atom": 0.39, "unenhanced_sommerfeld_coefficient_mJ_per_K2_per_mol_of_atoms": 0.92, "density_g_per_cm3": 15.72, "volume_Å3_per_atom": 13.66, "magnetic_order": "none", "formation_energy_with_spin_orbit_eV_per_atom": -0.153, "band_gap_with_spin_orbit_eV": 0.0, "states_at_fermi_level_with_spin_orbit_per_eV_per_atom": 0.41, "dimensions_of_bonding": 3, "is_polar": false, "nearest_neighbours_Å": {"Pt–Cu": 2.66}, "neighbours": {"Pt": "6 Cu at 2.66 Å and 6 Pt at 2.71 Å [anticuboctahedron]", "Cu": "6 Pt at 2.66 Å and 6 Cu at 2.71 Å [anticuboctahedron]"}, "lowest_mixture_of_other_formulas": [{"formula": "Pt5Cu3", "space_group": "R-3m", "share_of_atoms": 0.571, "formation_energy_eV_per_atom": -0.161, "structure_is_from": "Alexandria"}, {"formula": "PtCu2", "space_group": "I4_1/amd", "share_of_atoms": 0.429, "formation_energy_eV_per_atom": -0.159, "structure_is_from": "Alexandria"}], "energy_above_that_mixture_meV_per_atom": -1}, "measured": ["Measured on CuPt (Fm-3m): Sommerfeld coefficient 0.825 mJ/(K²·mol of atoms) (disordered).", "Measured on PtCu (hongshiite, R-3m): density 15.75 g/cm³.", "Measured on PtCu (rhombohedral mineral, R-3m): density 15.63 g/cm³ (calculated from X-ray cell)."], "structure": {"cell": {"a": 2.71, "c": 4.295}, "sites": [["Pt", "1a", 0, 0, 0], ["Cu", "1d", "1/3", "2/3", 0.5]], "relaxed_in": "r²SCAN", "before_relaxation": {"source": "a calculated one from the Open Quantum Materials Database", "space_group": "P-6m2", "cell": {"a": 2.716, "c": 4.359}, "sites": [["Pt", "1a", 0, 0, 0], ["Cu", "1d", "1/3", "2/3", 0.5]]}}, "notes_on_the_results": {"notes": ["The crystal lies 23 meV per atom above another structure of this formula, one from the Materials Project in space group R-3m. That structure has a formation energy of −0.184 eV per atom and 13.6 Å³ per atom, and is listed with 2 atoms in its primitive cell. On its own mesh of k-points, that structure's gap is zero in r²SCAN. The Materials Project or the COD lists a sample in that space group.", "The relaxed crystal is itself among the listed phases, one built by analogy with a form of PtAg.", "No lower state came from starting with parallel spins."]}, "run_times": {"relaxation_and_ground_state": ["The learned potential PET-MAD, first guess at the structure, which DFT may not use (2 atoms): 10 s on 4 vCPUs (AMD EPYC).", "r²SCAN single point, 4 runs (2 atoms): from 6 s (2,560 k-points, light settings) to 7 s (2,560 k-points, spin-polarised, light settings) on 4 vCPUs, summing to 26 s.", "r²SCAN relaxation, 2 runs (2 atoms, 5 steps): 10 s (3,888 k-points) and 28 s (9,216 k-points) on 4 vCPUs (Intel Xeon).", "r²SCAN single point with band energies (2 atoms, 2,025 k-points, bands at 502 k-points): 6 s on 4 vCPUs (Intel Xeon).", "r²SCAN single point with density of states (2 atoms, 6,174 k-points): 14 s on 4 vCPUs (AMD EPYC).", "r²SCAN+SOC single point with density of states (2 atoms, 6,174 k-points): 14 s on 16 vCPUs (AMD EPYC).", "Together these used 10 vCPU-minutes."]}}